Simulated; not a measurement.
{"formula": "SrCuScSe2S", "space_group": "Cmcm", "property": "point defect", "of": {"defect": "Sr vacancy"}, "method": {"name": "r²SCAN supercell at one k-point, searched from several starting structures in PBEsol, corrected for its size, and set against HSE06's band edges", "program": "VASP 6.6.1, with our DFT code for the band edges and the permittivity, and pydefect 0.10.1 for the correction", "known_error": "This sort of defect wasn't checked systematically, but donors' levels deeper than 0.1 eV were 0.4 eV from measured ones on average, and anion vacancies' 0.6 eV, and localised holes were up to 0.8 eV too deep; formation energies were 0.5 eV off for Schottky and Frenkel pairs, nearly all in halides, and a like calculation of neutral oxygen vacancies was 0.8 eV off."}, "notes": ["Charges from +2 to −2 were calculated, in a supercell of 60 atoms whose images lie 9.9 Å apart. There, at one mean-value k-point, away from Γ, VASP relaxed 19 defect structures with PBEsol, and then, with r²SCAN, the best at each charge that the defect held. A relaxation stops, often at its first step in the second functional, once it is predicted to gain under 4 meV more in the first or 8 meV in the second, and that gain is counted. One that runs out of steps may have up to 50 meV left. The size correction (after Kumagai and Oba) uses a static permittivity of 14 to 21 by axis.", "At a charge of 0 or above, the vacancy's holes can bond the anions around it in many ways. So further starting structures brought those anions together, or moved one towards the empty site. The most promising new structures, if any, were also relaxed in r²SCAN, and count where it finds them clearly lower. A still lower one isn't ruled out.", "The remaining notes are on the crystal's structure and ground state.", "r²SCAN puts Cu's and Ag's filled d levels too high, so such a compound's gap is typically 0.6 to 1.1 eV too narrow, and can close."], "caution": "Some of these results are doubtful; see the notes after them.", "values": {"host_band_gap_eV": 1.62, "stable_charges": [0, -1, -2], "further_charges_may_be_stable": true, "transition_levels": [{"charges": "0/-1", "above_valence_band_eV": null, "below_conduction_band_eV": null}, {"charges": "-1/-2", "above_valence_band_eV": 0.15, "below_conduction_band_eV": 1.47}], "formation_energy_with_fermi_level_at_valence_band_top_eV": {"0": null, "-1": 1.39, "-2": 1.54}, "formation_energy_with_fermi_level_in_mid_gap_eV": -0.08, "growth_for_these_energies": {"favours_the_defect": "most", "chemical_potentials_from_elements_at_0_K_eV": {"Sr": -4.84}, "in_equilibrium_with": ["solid CuSe from our own calculations", "solid SrSc₂S₄ from the Materials Project", "solid SrSc₂Se₄ (structure by analogy)"]}, "opposite_growth": {"chemical_potentials_from_elements_at_0_K_eV": {"Sr": -3.85}, "in_equilibrium_with": ["elemental Cu", "solid SrSc₂S₄ from the Materials Project", "solid SrSc₂Se₄ (structure by analogy)", "solid SrSe from the Materials Project"], "adds_to_formation_energy_eV": 0.98}, "unpaired_electrons": {"-1": 1, "-2": 0}}, "structure": {"cell": {"a": 3.935, "b": 13.292, "c": 9.914}, "sites": [["Sr", "4c", 0, 0.2606, 0.25], ["Cu", "4c", 0, 0.5253, 0.25], ["Sc", "4a", 0, 0, 0], ["Se", "8f", 0, 0.3635, 0.5564], ["S", "4c", 0, 0.9319, 0.25]], "relaxed_in": "r²SCAN", "starting_structure": "a calculated one from the Open Quantum Materials Database"}, "ground_state": {"method": "r²SCAN", "program": "our DFT code", "energy_above_hull_meV_per_atom": 0, "magnetic_order": "none"}, "notes_on_the_results": {"notes": ["Aligned by the mean electrostatic potential, HSE06's valence-band top lies 0.49 eV below r²SCAN's, and its conduction-band bottom 0.15 eV above r²SCAN's, whose gap is 0.98 eV with the supercell's settings. Unless it is said below, a deep level stays put while those edges move, so its depth changes by that edge's shift.", "The level (0/−1) isn't given: a further hole may well be held like the one before it, but this method can't show how deeply. At the level (−1/−2) the hole is localised on and around one Cu (one with 2 S and 2 Se neighbours), though it is at the point of spreading. Its energy is taken from the orbital that it empties, in the distorted cell with that orbital filled, since r²SCAN would spread it out, and moves with the valence-band top from r²SCAN to HSE06. In our tests holes that spread this far over their neighbours came out 0.2 to 0.3 eV too deep in a cell of the usual size. So this acceptor may really be shallow. It isn't known whether the defect can turn positive.", "At a charge of −2, its 2 nearest S (at first 3.01 Å away) move about 0.05 Å outwards, its 6 nearest Se (at first 3.21 to 3.33 Å away) move about 0.05 Å outwards, and its nearest Cu (at first 3.52 Å away) moves by under 0.05 Å on average. At a charge of −1 the defect has the localised hole. 34% of its orbital is on one Cu, with 31% in all on two Se nearby. The Cu's 2 bonds to S, of 2.36 Å, shorten by 0.04 Å, and its 2 bonds to Se, of 2.40 Å, shorten by 0.05 Å.", "The following capture's numbers are only for information, and aren't settled, since the carrier is loosely trapped, and in GaN such a one's emission came out 0.8 eV too low. At a charge of −1 the defect can capture an electron from the conduction-band bottom, which frees 1.47 eV. The atoms then move, by 3.5 amu^½ Å in mass-weighted distance, and give 0.54 eV to phonons, so the emission peaks at 0.92 eV. Of that relaxation, 0.15 eV is the correction for the cell's size, mostly for the ions' polarisation beyond it. The motion and its forces are only those within the cell. By the forces that set off that motion, the phonons' mean energy is 23 meV, and so the Huang–Rhys factor is 23. That makes the band 0.26 eV wide at half its height in the cold, and 0.41 eV at 300 K. The two states' parabolas cross 0.39 eV up, which is the classical barrier to capture without light. Any error in HSE06's gap passes into these energies.", "These numbers aren't settled, and are only for information. With the Fermi level at the valence-band top, the formation energy came out at 1.37 eV or less at a charge of 0. A bound isn't a run's energy, but that of the next charge with a weakly bound carrier added.", "With the Fermi level at the valence-band top, the formation energy is 2.56 eV at a charge of +2. By these runs that charge is never stable, and in a larger cell the defect may not keep it.", "With the Fermi level less than 0.85 eV below the conduction-band bottom its energy is below zero, so it would form until it had pushed the Fermi level back."]}, "run_times": {"this_property": ["Our DFT code, r²SCAN single point (12 atoms, 48 k-points): 14 s on 4 vCPUs (Intel Xeon).", "Our DFT code, HSE06 single point with band energies (12 atoms, 81 k-points, bands at 1 k-point): 94 s on 16 vCPUs (AMD EPYC).", "Our DFT code, r²SCAN single point with band energies (12 atoms, 96 k-points, bands at 4 k-points): 33 s on 4 vCPUs (Intel Xeon).", "Our DFT code, r²SCAN DFPT Γ-point phonons, permittivity and Born charges with their ground state (12 atoms, 96 k-points, further k-points of its own for the field's response): 53 s on 16 vCPUs (AMD EPYC).", "pydefect, finite-size charge corrections, 12 runs: 2 to 5 s each on 4 vCPUs (AMD EPYC), summing to 34 s.", "Its runs, timed or not, include those on the perfect crystal, and any on an element, but not those behind its hull of competing phases."]}}